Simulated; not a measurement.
{"formula": "Ca2NiSn8", "space_group": "P4/mmm", "property": "optical response and colour of a metal", "method": {"name": "r²SCAN", "program": "dft", "known_error": "In our tests on 21 metals, its reflectance near 633 nm missed the measured one by 4 percentage points in the median, but by 19 to 28 in copper, TiN and AuAl₂, and in an earlier test by 38 in VN."}, "notes": ["The spectrum is that of independent particles, without local fields or spin–orbit coupling. The free electrons' damping isn't calculated, but taken as 0.1 eV. The transitions between bands are smeared by 0.1 eV, and their lifetimes, which would smooth peaks and dips, are left out.", "A reflectance is a flat surface's at normal incidence, and the colour is that of its mirror reflection in daylight. They and ε are means over polarisations. The film is free-standing and has that mean ε, and the sunlight is AM1.5G. The sphere is far smaller than the wavelength, and a value for a range is a mean over photon energy.", "The lowest plasmon is taken as the first energy at which ε₁ rises through zero with an ε₂ under 2, or under 5 if that zero is sharp. The strongest peak of energy loss can lie far higher. Over 8 eV ε₁ often grazes zero, so the plasmon can be many eV wide, and another zero could have counted. Its energy hasn't been tested against measurement.", "The remaining notes are on the crystal's structure and ground state.", "r²SCAN puts grey tin, the reference for Sn, about 0.1 eV per atom too far below white tin, the metal (against the real difference in Mehl et al., arXiv:2010.07168). So a metal's formation energy can be about 0.1 eV too high for each Sn atom, as our fit to measured intermetallics also finds, with a wide scatter. That changes its energy above the hull only where elemental Sn is a competing phase."], "structure": {"cell": {"a": 4.667, "c": 12.548}, "sites": [["Ca", "2g", 0, 0, 0.3085], ["Ni", "1a", 0, 0, 0], ["Sn", "2e", 0, 0.5, 0.5], ["Sn", "2h", 0.5, 0.5, 0.309], ["Sn", "4i", 0, 0.5, 0.1188]], "relaxed_in": "r²SCAN", "starting_structure": "a calculated one from the Alexandria database"}, "values": {"unscreened_plasma_energy_of_free_electrons_eV": 4.53, "least_unscreened_plasma_energy_over_polarisations_eV": 4.48, "polarisation_of_plasmon_and_onset": "none, as they are those of the mean ε", "lowest_plasmon_eV": 13.52, "interband_onset_eV": null, "reflectance_percent": {"450 nm": 70, "550 nm": 76, "633 nm": 77, "650 nm": 78}, "permittivity_at_633_nm": {"ε1": -24, "ε2": 23}, "interband_ε2": {"0.5 eV": 183, "0.75 eV": 109, "1 eV": 83, "1.25 eV": 58, "1.5 eV": 39, "2 eV": 22, "3 eV": 11, "5 eV": 4.9}, "plasmonic_quality_−ε1/ε2_at_633_nm": 1.1, "colour_CIELAB": {"L*": 90, "a*": 0, "b*": 4, "C*": 4}, "sunlight_absorbed_by_an_opaque_piece_percent": 22, "daylight_through_a_10_nm_film_percent": 18, "width_of_hyperbolic_range_eV": 0.0, "absorption_of_a_small_sphere_in_water_um2_per_um3": {"400 to 700 nm": 11, "700 to 1350 nm": 2.1}, "mean_interband_ε2_from_800_to_2500_nm": 86}, "ground_state": {"method": "r²SCAN", "program": "dft", "energy_above_hull_meV_per_atom": 97, "magnetic_order": "none"}, "notes_on_the_results": {"notes": ["The free electrons' plasma energy is 4.53 eV (4.5 across c and 4.6 along c). With the transitions between bands, the lowest plasmon lies at 13.52 eV, where the mean ε₁ rises through zero and ε₂, with the free electrons' part, is 0.23.", "The mean ε₂ of the transitions between bands is already over 1 at 0.3 eV, the lowest energy that is looked at, so no onset is given. A clear window, in which it stays under 1 just above the plasmon, is looked for only where the plasmon lies under 5 eV.", "At 633 nm, depending on the polarisation, it reflects 75% across c and 82% along c, a contrast of 7 points.", "The absorption of a small sphere of it in water has no strong, clear peak between 0.5 and 5 eV, but rises to 103 μm² per μm³ by 5 eV. The sphere's plasmon needs ε₁ near −3.5 and a small ε₂.", "From 0.59 eV to 0.88 eV, ε₁ is negative for one polarisation and positive for another. But to count as hyperbolic it has to be larger in size than ε₂ in both, and no such range is 0.05 eV wide. Within that stretch it comes nearest at 0.75 eV, where ε is −80 + 111i across c and 21 + 118i along c."]}, "run_times": {"this_property": ["r²SCAN single point with independent-particle optics (11 atoms, 256 k-points, 128-point k-mesh for the optics, 168 bands, k·p interpolation between the k-points): 2.5 min on 4 vCPUs (AMD EPYC)."]}}